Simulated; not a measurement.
{"formula": "Na2Ba2B10O17(OH)2", "space_group": "C2", "property": "electric field gradients and quadrupole couplings", "method": {"name": "r²SCAN", "program": "dft", "known_error": "In our tests on 74 crystals, 83 quadrupole couplings of various elements lay typically 10% from the measured ones, and within 25% four times in five, though small ones can be far off."}, "notes": ["The gradients are for atoms at rest. Vzz is the tensor's principal value of largest size. A coupling is the size of eQVzz/h, for the isotope's tabulated quadrupole moment Q (Stone, IAEA, INDC(NDS)-0833, 2021). A site's number counts its element's sites in the structure's order.", "Our tests had no ²H. Where water or a CH₃, NH₃ or NH₄ group turns, a measured coupling is an average, and can be far smaller.", "The remaining notes are on the crystal's structure and ground state.", "The gap in r²SCAN is typically 20 to 30% too narrow, by our tests."], "caution": "Some of these results are doubtful; see the notes after them.", "structure": {"cell": {"a": 11.452, "b": 6.678, "c": 9.339, "beta": 93.68}, "sites": [["Na", "2a", 0, -0.0026, 0], ["Na", "2a", 0, 0.4821, 0], ["Ba", "4c", 0.1685, 0.1899, 0.3934], ["H", "4c", 0.2119, 0.8559, 0.828], ["B", "4c", 0.0325, 0.5194, 0.6735], ["B", "4c", 0.0521, 0.8854, 0.6365], ["B", "4c", 0.1173, 0.7515, 0.23], ["B", "4c", 0.1637, 0.2086, 0.7245], ["B", "4c", 0.2485, 0.2507, 0.9721], ["O", "2b", 0, 0.9582, 0.5], ["O", "4c", 0.0295, 0.9024, 0.2491], ["O", "4c", 0.066, 0.3236, 0.6517], ["O", "4c", 0.069, 0.5475, 0.2591], ["O", "4c", 0.0942, 0.6741, 0.6232], ["O", "4c", 0.1404, 0.7506, 0.0718], ["O", "4c", 0.1501, 0.2236, 0.8834], ["O", "4c", 0.1588, 0.001, 0.6759], ["O", "4c", 0.2257, 0.7962, 0.3131], ["O", "4c", 0.2285, 0.2788, 0.1146]], "relaxed_in": "r²SCAN", "starting_structure": "a measured one from the Crystallography Open Database"}, "values": {"sites": {"Na1": {"Vzz_1e21_V_per_m2": -0.87, "asymmetry": 0.33, "isotope": "23Na", "quadrupole_coupling_size_MHz": 2.19, "highest_NQR_line_MHz": 1.12}, "Na2": {"Vzz_1e21_V_per_m2": -0.74, "asymmetry": 0.33, "isotope": "23Na", "quadrupole_coupling_size_MHz": 1.87, "highest_NQR_line_MHz": 0.952}, "Ba": {"Vzz_1e21_V_per_m2": -11.2, "asymmetry": 0.15, "isotope": "137Ba", "quadrupole_coupling_size_MHz": 64.0, "highest_NQR_line_MHz": 32.1}, "H": {"Vzz_1e21_V_per_m2": 3.22, "asymmetry": 0.1, "isotope": "2H", "quadrupole_coupling_size_MHz": 0.223, "highest_NQR_line_MHz": 0.173}, "B1": {"Vzz_1e21_V_per_m2": 2.63, "asymmetry": 0.06, "Vzz_axis": "at 89° to its shortest bond (to O)", "isotope": "11B", "quadrupole_coupling_size_MHz": 2.58, "highest_NQR_line_MHz": 1.29}, "B2": {"Vzz_1e21_V_per_m2": 0.41, "asymmetry": 0.22, "Vzz_axis": "towards a neighbouring O", "isotope": "11B", "quadrupole_coupling_size_MHz": 0.399, "highest_NQR_line_MHz": 0.201}, "B3": {"Vzz_1e21_V_per_m2": -0.67, "asymmetry": 0.64, "Vzz_axis": "at 33° to its shortest bond (to O)", "isotope": "11B", "quadrupole_coupling_size_MHz": 0.657, "highest_NQR_line_MHz": 0.35}, "B4": {"Vzz_1e21_V_per_m2": -0.49, "asymmetry": 0.84, "Vzz_axis": "at 34° to its shortest bond (to O)", "isotope": "11B", "quadrupole_coupling_size_MHz": 0.479, "highest_NQR_line_MHz": 0.267}, "B5": {"Vzz_1e21_V_per_m2": 2.56, "asymmetry": 0.07, "Vzz_axis": "at 89° to its shortest bond (to O)", "isotope": "11B", "quadrupole_coupling_size_MHz": 2.52, "highest_NQR_line_MHz": 1.26}, "O1": {"Vzz_1e21_V_per_m2": 10.8, "asymmetry": 0.26, "isotope": "17O", "quadrupole_coupling_size_MHz": 6.7, "highest_NQR_line_MHz": 1.99}, "O2": {"Vzz_1e21_V_per_m2": 8.79, "asymmetry": 0.73, "isotope": "17O", "quadrupole_coupling_size_MHz": 5.44, "highest_NQR_line_MHz": 1.5}, "O3": {"Vzz_1e21_V_per_m2": 10.0, "asymmetry": 0.8, "isotope": "17O", "quadrupole_coupling_size_MHz": 6.19, "highest_NQR_line_MHz": 1.69}, "O4": {"Vzz_1e21_V_per_m2": 7.75, "asymmetry": 0.32, "isotope": "17O", "quadrupole_coupling_size_MHz": 4.8, "highest_NQR_line_MHz": 1.41}, "O5": {"Vzz_1e21_V_per_m2": 7.39, "asymmetry": 0.08, "isotope": "17O", "quadrupole_coupling_size_MHz": 4.58, "highest_NQR_line_MHz": 1.37}, "O6": {"Vzz_1e21_V_per_m2": 7.6, "asymmetry": 0.21, "isotope": "17O", "quadrupole_coupling_size_MHz": 4.7, "highest_NQR_line_MHz": 1.4}, "O7": {"Vzz_1e21_V_per_m2": 6.96, "asymmetry": 0.21, "isotope": "17O", "quadrupole_coupling_size_MHz": 4.31, "highest_NQR_line_MHz": 1.28}, "O8": {"Vzz_1e21_V_per_m2": 8.8, "asymmetry": 0.44, "isotope": "17O", "quadrupole_coupling_size_MHz": 5.45, "highest_NQR_line_MHz": 1.58}, "O9": {"Vzz_1e21_V_per_m2": 8.75, "asymmetry": 0.82, "isotope": "17O", "quadrupole_coupling_size_MHz": 5.42, "highest_NQR_line_MHz": 1.48}, "O10": {"Vzz_1e21_V_per_m2": 11.0, "asymmetry": 0.58, "isotope": "17O", "quadrupole_coupling_size_MHz": 6.79, "highest_NQR_line_MHz": 1.93}}}, "ground_state": {"method": "r²SCAN", "program": "dft", "energy_above_hull_meV_per_atom": 0, "magnetic_order": "none"}, "notes_on_the_results": {"notes": ["By Löwdin's projections, B1's p orbital along the axis of Vzz holds 0.52 electrons, and the two across it 0.63 each on average; B3's p orbital along the axis of Vzz holds 0.60 electrons, and the two across it 0.58 each on average; B5's p orbital along the axis of Vzz holds 0.54 electrons, and the two across it 0.62 each on average. These counts move charge from anions to cations, so they compare only between sites with like neighbours, and to about 0.03 electron. In our tests an imbalance of under 0.2 electron followed the gradient poorly.", "Where the asymmetry is near 1, Vzz's sign and axis say little."]}, "run_times": {"this_property": ["r²SCAN single point with electric field gradients (35 atoms, 120 k-points): 25 s on 16 vCPUs (AMD EPYC).", "r²SCAN single point (35 atoms, 120 k-points): 26 s on 16 vCPUs (AMD EPYC).", "Together these used 14 vCPU-minutes."]}}